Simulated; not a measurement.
{"formula": "ScGaAl2O6", "space_group": "C2/c", "property": "lattice thermal conductivity", "of": {"temperature_K": 300}, "method": {"name": "the phonons' Boltzmann equation with three-phonon, four-phonon and isotope scattering, and wave-like tunnelling between branches, on forces from r²SCAN", "program": "The DFT code, phono3py 4.13 and FourPhonon 1.3, with our own scripts for the force constants", "known_error": "In our test of r²SCAN near 300 K on 44 crystals that are bonded in three dimensions, it lay typically 13% above single crystals' measured values and 50% above polycrystals', and one in ten was off by a factor of 2."}, "notes": ["The crystal is taken as perfectly ordered, and any mixing of its elements on one kind of site, as in a solid solution, would usually lower the conductivity, and greatly if their masses differ widely.", "The conductivity is a mean over directions, for the perfect lattice as it is at 0 K, whether or not that survives to this temperature.", "The force constants were fitted to the forces in 70 randomly displaced supercells, with Born charges found by perturbation theory with r²SCAN.", "The strongest bonds set the cubic forces' share, which says little of a loosely held atom.", "The carriers' medians are weighted by the heat that each mode carries, and that of the free path needn't be the product of the other two. These medians follow whichever modes still carry the heat, so more scattering can raise them.", "Branches are counted from the lowest at each wavevector.", "The phonons' mesh has 350 wavevectors, and a listed mode's share of the heat is that of all its equivalent wavevectors together. The modes nearest Γ also stand for the longer waves that the mesh misses, so their shares, and those of the lowest frequencies, depend on the mesh.", "Tunnelling between branches is in the conductivity, and is left out of the shares of the heat and of the medians.", "An element's sites are numbered in the order in which the structure lists them.", "Wavevectors q are in the reciprocal axes of the conventional cell.", "The remaining notes are on the crystal's structure and ground state.", "The gap in r²SCAN is typically 20 to 30% too narrow, by our tests."], "values": {"conductivity_W_per_m_K": 9.0, "conductivity_by_axis_W_per_m_K": {"a": 7.3, "b": 7.8, "c": 12}, "isotopically_pure_conductivity_W_per_m_K": 9.0, "conductivity_in_100_nm_grains_W_per_m_K": 5.3, "conductivity_by_axis_within_one_100_nm_grain_W_per_m_K": {"a": 4.5, "b": 4.4, "c": 7.1}, "frequency_below_which_heat_is_carried_in_100_nm_grains_cm-1": {"50%": 106, "90%": 360}, "percent_of_heat_by_the_lowest_three_branches_in_100_nm_grains": 65, "lattice_thermal_diffusivity_mm2_per_s": 3.3, "isochoric_heat_capacity_MJ_per_m3_K": 2.71, "heat_carriers": {"median_free_path_nm": 67, "median_speed_km_per_s": 4.4, "median_lifetime_ps": 13, "percent_of_heat_capacity_that_carries_half_the_heat": 0.42}, "frequency_below_which_heat_is_carried_cm-1": {"50%": 84, "90%": 251}, "percent_of_heat_by_frequency_cm-1": {"0 to 50": 25, "50 to 100": 41, "100 to 150": 15, "150 to 200": 5, "200 to 250": 3, "250 to 300": 3, "300 to 350": 1, "350 to 400": 1, "over 400": 5}, "percent_of_heat_by_branch": {"1": 21, "2": 37, "3": 21, "4": 1, "5": 1, "6": 1, "7 to 60": 17}, "modes_that_carry_the_most_heat": [{"branch": 2, "at": "q = (0, 1/5, 0)", "equivalent_wavevectors": 2, "frequency_cm-1": 40, "speed_km_per_s": 5.4, "lifetime_ps": 93, "percent_of_heat": 5.9}, {"branch": 3, "at": "q = (0, 0, 1/7)", "equivalent_wavevectors": 2, "frequency_cm-1": 86, "speed_km_per_s": 8.9, "lifetime_ps": 25, "percent_of_heat": 5.7}, {"branch": 1, "at": "q = (1/5, 1/5, 0)", "equivalent_wavevectors": 4, "frequency_cm-1": 45, "speed_km_per_s": 4.2, "lifetime_ps": 54, "percent_of_heat": 3.7}, {"branch": 1, "at": "q = (0, 0, 1/7)", "equivalent_wavevectors": 2, "frequency_cm-1": 44, "speed_km_per_s": 4.6, "lifetime_ps": 59, "percent_of_heat": 3.6}, {"branch": 2, "at": "q = (1/5, 0, 0)", "equivalent_wavevectors": 2, "frequency_cm-1": 32, "speed_km_per_s": 4.5, "lifetime_ps": 78, "percent_of_heat": 3.2}, {"branch": 2, "at": "q = (0, 0, 1/7)", "equivalent_wavevectors": 2, "frequency_cm-1": 48, "speed_km_per_s": 5.0, "lifetime_ps": 39, "percent_of_heat": 2.8}, {"branch": 3, "at": "q = (1/5, 0, 0)", "equivalent_wavevectors": 2, "frequency_cm-1": 59, "speed_km_per_s": 8.0, "lifetime_ps": 19, "percent_of_heat": 2.5}, {"branch": 2, "at": "q = (1/5, 1/5, −1/7)", "equivalent_wavevectors": 4, "frequency_cm-1": 62, "speed_km_per_s": 4.4, "lifetime_ps": 31, "percent_of_heat": 2.5}], "heat_capacity_weighted_anharmonic_linewidth_percent_of_frequency": 1.6, "cubic_forces_at_classical_thermal_displacements_percent_of_harmonic": 14, "four_phonon_percent_of_heat_carrying_phonons_scattering": 7, "tunnelling_percent_of_conductivity": 6}, "structure": {"cell": {"a": 9.406, "b": 8.906, "c": 5.142, "beta": 99.63}, "sites": [["Sc", "4e", 0, 0.0984, 0.25], ["Ga", "4e", 0, 0.7178, 0.25], ["Al", "8f", 0.19, 0.4106, 0.2968], ["O", "8f", 0.1105, 0.2637, 0.0979], ["O", "8f", 0.1184, 0.0947, 0.6336], ["O", "8f", 0.1367, 0.4226, 0.6148]], "relaxed_in": "r²SCAN", "starting_structure": "a calculated one from the Alexandria database"}, "ground_state": {"method": "r²SCAN", "program": "dft", "energy_above_hull_meV_per_atom": 64, "magnetic_order": "none"}, "notes_on_the_results": {"notes": ["The conductivity would be 8% higher without four-phonon scattering, and unchanged in the relaxation-time approximation.", "Our own correction for the longest sound waves, which phono3py's mesh samples poorly, gives 19% of the conductivity.", "The grains' walls are taken to scatter every phonon. The conductivity in grains includes 0.57 W/(m K) of tunnelling, which was calculated again with the walls' scattering added to the modes' widths. The values by axis within one grain include tunnelling.", "Tunnelling isn't calculated again for the mean values without four-phonon scattering and with one isotope of each element, but is held at 0.57 W/(m K).", "By the fitted force constants, the lowest optical mode at Γ is 112 cm⁻¹, with 37% of its kinetic energy on Sc, 29% on Ga, 18% on O and 17% on Al; and the lowest mode of the waves that double the cell, at q = (1/2, 1/2, 0), is 97 cm⁻¹, with 32% of its kinetic energy on Ga, 25% on O (11% on O2), 25% on Sc and 19% on Al. A mode can be low because its atoms are heavy, so these shares needn't show which atom is held most loosely.", "A separate calculation of its harmonic spectrum, by frozen waves, found no imaginary mode at its own wavevectors."]}, "run_times": {"this_property": ["Drawing of randomly displaced supercells: 2 s on 4 vCPUs (AMD EPYC).", "r²SCAN single point, 70 runs: from 7 s (60 atoms, 2×2×2 k-mesh) to 22 s (100 atoms, 2×2×2 k-mesh) on 16 vCPUs (AMD EPYC), summing to 14 min.", "r²SCAN single point, 4 runs (60 atoms, 6 k-points): 19 to 21 s each on 4 vCPUs (AMD EPYC), summing to 80 s.", "r²SCAN DFPT permittivity and Born charges with their ground state (20 atoms, 48 k-points, further k-points of its own for the field's response): 15 s on 16 vCPUs (AMD EPYC).", "phono3py and FourPhonon, phonon Boltzmann transport with three-phonon scattering and randomly sampled four-phonon processes, after a fit of force constants to given forces (20 atoms, 350 three-phonon q-points): 4.7 min on 16 vCPUs (AMD EPYC).", "Together these used 5.2 vCPU-hours."]}}